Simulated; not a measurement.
{"subject": "Segregation of Ti to the coincidence interface of Ir(111) with Si-terminated 3C-SiC(111)", "series": ["Guests at the coincidence interface of Ir(111) with Si-terminated 3C-SiC(111), in which the guest changes", "Ti at the interfaces of Ir (fcc), in which the other material or the faces that meet changes"], "method": "Plane-wave PAW r²SCAN, at a cutoff of 570 eV, with no spin–orbit coupling, zero-point energy or entropy. The periodic cell has 144 sites and one guest for every 0.77 nm² of the interface, 9.4 Å from its images. Its size is fixed, and its second interface, whose atoms are held, is 13.2 Å away across the Ir. The learned potential PET-MAD proposed forms at the interface from 19 starts. r²SCAN relaxed 4 of those forms, mostly the likeliest to be lowest. The perfect crystal, in a cell of 108 sites, was searched likewise. The starts had the guest both on sites and in holes, and an atom that it replaces goes to the perfect crystal. A guest beside a vacancy wasn't tried, and a large one may lie lower there. Nor was it tried on the sites of the SiC or inside that, where it may lie lower. Relaxations ran to 0.015 eV/Å, looser than the program's default, on 6 k-points with a Gaussian smearing of 0.25 eV. Each energy is a single point on 31 k-points, at a smearing of 0.15 eV, with a search for lower electronic states, extrapolated to no smearing. In those the program solves a few k-points and interpolates to the rest, which isn't its default, and the search's trials take a coarser mesh. The other cells' meshes are about as dense. The other methods are such single points on r²SCAN's lowest structures, scaled to their own volume of Ir: PBEsol (390 eV, lengths × 0.9959) and RPBE (390 eV, lengths × 1.011). Neighbours are an element's atoms up to 1.25 times as far as its nearest. A segregation energy is a form's energy less that of the guest's lowest form in the perfect crystal, so a negative one means that the interface binds it. Whether the guest would dissolve or precipitate isn't tested.", "known_errors": "In our tests on 6 cases at interfaces, twice the area moved the lowest segregation energy by 0.04 eV on average (8% of the mean size, and at most 0.11 eV), and the change in the work of separation by 0.07 eV on average (8% of the mean size, and at most 0.18 eV). Harder searches on other potentials found a form over 0.05 eV lower, in the bulk or at the interface, in none of 20 random cases, and on the faces in 4 of 20. None of those tests had a compound wire or SiO2. ", "lab_check": "Too few measurements could be compared to pass or fail our segregation energies at interfaces. Against the only one, a loosely measured enthalpy at Al's interface with Al₂O₃, r²SCAN bound the guest too weakly, by 57% of the measured size.", "clean_interface": {"method": "r²SCAN", "surface_cells_of_wire_and_partner": [4, 3], "angle_between_their_shortest_lattice_vectors_deg": 30.0, "wire_strain_percent": 0, "partner_principal_strains_percent": [1.9, 1.9], "wire_thickness_A": 13.2, "partner_thickness_A": 10.3, "wire_atoms_in_a_full_layer": 12, "wire_atoms_added_at_the_interface": 0, "wires_outer_layers": [{"atoms": 12, "spacing_from_the_partners_first_layer_A": 2.29}], "pairs_across_the_interface": {"Ir-C": {"shortest_A": 2.82}, "Ir-Si": {"shortest_A": 2.41, "within_3.02_A": {"pairs_per_nm2": 23.4, "mean_A": 2.69}}}, "work_of_separation_J_m2": 4.42, "work_of_parting_one_layer_within_the_wire_J_m2": 4.22, "found_by": "learned potentials' searches over translations and the number of the wire's atoms, with the lowest forms relaxed in r²SCAN. The orientation and termination were chosen, and the interface was kept sharp."}, "in_the_perfect_crystal": [{"form": "in place of Ir", "r²SCAN": {"site_without_the_guest": {"neighbours": "12 Ir at a mean 2.72 Å", "Voronoi_volume_A3": 14.2}, "guest_to_neighbours_A": {"Ir": [2.7, 2.7, 2.7, 2.7, 2.7, 2.7, 2.7, 2.71, 2.71, 2.71, 2.71, 2.71]}, "guest_Voronoi_volume_A3": 14.0, "largest_move_of_the_host_A": 0.03, "guest_Bader_charge_e": 1.62, "guest_Hirshfeld_moment_muB": 0.0}, "PBEsol": {"guest_Hirshfeld_moment_muB": 0.0}, "RPBE": {"guest_Hirshfeld_moment_muB": 0.0}}], "at_the_interface": [{"form": "in place of Ir, 1.1 Å from the plane (the roomiest site)", "such_places_per_nm2": 3.91, "r²SCAN": {"site_without_the_guest": {"neighbours": "9 Ir at a mean 2.71 Å, 1 C at a mean 2.82 Å and 3 Si at a mean 2.97 Å", "Voronoi_volume_A3": 14.8}, "guest_to_neighbours_A": {"C": [2.55], "Ir": [2.65, 2.65, 2.65, 2.79, 2.79, 2.79, 2.82, 2.82, 2.82], "Si": [2.85, 2.85, 2.85]}, "guest_Voronoi_volume_A3": 14.7, "largest_move_of_the_host_A": 0.08, "guest_Bader_charge_e": 1.63, "guest_Hirshfeld_moment_muB": 0.0, "segregation_energy_eV": -0.19}, "PBEsol": {"guest_Hirshfeld_moment_muB": 0.0}, "RPBE": {"guest_Hirshfeld_moment_muB": 0.0}}, {"form": "in place of Ir, 3.4 Å from the plane (the tightest site)", "such_places_per_nm2": 11.72, "r²SCAN": {"site_without_the_guest": {"neighbours": "12 Ir at a mean 2.71 Å", "Voronoi_volume_A3": 14.2}, "guest_to_neighbours_A": {"Ir": [2.62, 2.65, 2.68, 2.69, 2.69, 2.71, 2.72, 2.72, 2.72, 2.74, 2.74, 2.76]}, "guest_Voronoi_volume_A3": 14.0, "largest_move_of_the_host_A": 0.03, "guest_Bader_charge_e": 1.62, "guest_Hirshfeld_moment_muB": 0.0, "segregation_energy_eV": -0.06}}, {"form": "in place of Ir, 3.4 Å from the plane", "such_places_per_nm2": 3.91, "r²SCAN": {"site_without_the_guest": {"neighbours": "12 Ir at a mean 2.72 Å", "Voronoi_volume_A3": 14.2}, "guest_to_neighbours_A": {"Ir": [2.66, 2.67, 2.67, 2.7, 2.7, 2.7, 2.7, 2.71, 2.71, 2.77, 2.78, 2.78]}, "guest_Voronoi_volume_A3": 14.1, "largest_move_of_the_host_A": 0.03, "guest_Bader_charge_e": 1.61, "guest_Hirshfeld_moment_muB": 0.0, "segregation_energy_eV": 0.15}}, {"form": "in place of Ir, 1.1 Å from the plane", "such_places_per_nm2": 11.72, "r²SCAN": {"site_without_the_guest": {"neighbours": "1 Si at a mean 2.41 Å and 9 Ir at a mean 2.72 Å", "Voronoi_volume_A3": 14.8}, "guest_to_neighbours_A": {"Ir": [2.55, 2.59, 2.59, 2.62, 2.66, 2.67, 2.71, 2.8, 2.81], "Si": [2.77, 3.29, 3.3], "C": [3.43, 3.43, 3.88, 4.23]}, "guest_Voronoi_volume_A3": 14.8, "largest_move_of_the_host_A": 0.46, "guest_Bader_charge_e": 1.58, "guest_Hirshfeld_moment_muB": 0.0, "segregation_energy_eV": 1.27}}], "lowest_form": {"segregation_energy_eV": {"r²SCAN": -0.19, "PBEsol": -0.25, "RPBE": -0.18}, "agreement": "The methods agree on the sign. In r²SCAN, PBEsol and RPBE the interface binds the guest. They span 0.07 eV, or 28% of the largest."}, "cohesion": {"method": "The cell is parted between its two materials by 13 Å of vacuum, with a dipole correction, and relaxed. The change in the work of separation is the guest's energy on the faces less that in its lowest form at the interface (Rice and Wang's measure), so a positive one strengthens it and a negative one embrittles it. This is ideal brittle parting, with no plasticity, and it matters only as far as the guest gathers there. r²SCAN relaxed 4 of the potential's forms on the faces. The two materials stay joined at the cell's second interface.", "lab_check": "This sort missed its lab check, of the sign of a guest's effect on adhesion. With the guest in the lowest form that counted on either face, r²SCAN (in some cases r²SCAN+rVV10) had the right sign in 12 of 13 cases where it lowers a measured adhesion, and in 6 of 11 where it raises one (3 of 11 before we found values on oxides' faces unsound, and stopped counting them). With the guest kept on the wire's face those were 9 of 13 and 9 of 11. Most of the measurements are loose, and a bare face can be far more reactive than a real one.", "doubts": ["Some of these results are doubtful; see the notes after them."], "with_the_guest_on_the_face_of_the_wire": {"form": "in place of Ir, 2.1 Å beneath the outermost plane of the face of Ir", "r²SCAN": {"site_without_the_guest": {"neighbours": "12 Ir at a mean 2.71 Å", "Voronoi_volume_A3": 14.0}, "guest_to_neighbours_A": {"Ir": [2.62, 2.62, 2.62, 2.69, 2.69, 2.69, 2.69, 2.69, 2.69, 2.76, 2.76, 2.77]}, "guest_Voronoi_volume_A3": 13.7, "largest_move_of_the_host_A": 0.03, "guest_Bader_charge_e": 1.63, "guest_Hirshfeld_moment_muB": 0.0, "change_in_work_function_eV": -0.08, "segregation_energy_eV": -0.52}, "PBEsol": {"guest_Hirshfeld_moment_muB": 0.0}, "RPBE": {"guest_Hirshfeld_moment_muB": 0.0}, "change_in_work_of_separation_eV_per_guest": {"r²SCAN": -0.33, "PBEsol": -0.2, "RPBE": -0.28}, "at_this_coverage": {"r²SCAN": {"J_m2": -0.07, "percent_of_the_clean_work": -1.6}}, "agreement": "The methods agree on the sign. In r²SCAN, PBEsol and RPBE it lowers the work of separation of the interface. They span 0.13 eV, or 39% of the largest."}, "with_the_guest_on_the_face_of_the_other_material": {"form": "added, 1.7 Å beyond the outermost plane of the face of SiC", "r²SCAN": {"guest_to_neighbours_A": {"C": [2.34], "Si": [2.46, 2.49, 2.5]}, "largest_move_of_the_host_A": 0.05, "guest_Bader_charge_e": 1.06, "guest_Hirshfeld_moment_muB": 0.9, "change_in_work_function_eV": -1.36, "segregation_energy_eV": 2.64}, "PBEsol": {"guest_Hirshfeld_moment_muB": 0.69}, "RPBE": {"guest_Hirshfeld_moment_muB": 0.77}, "change_in_work_of_separation_eV_per_guest": {"r²SCAN": 2.84, "PBEsol": 2.63, "RPBE": 2.48}, "at_this_coverage": {"r²SCAN": {"J_m2": 0.59, "percent_of_the_clean_work": 13.4}}, "agreement": "The methods agree on the sign. In r²SCAN, PBEsol and RPBE it raises the work of this parting, which isn't the easiest. They span 0.36 eV, or 13% of the largest."}, "notes_on_the_results": {"doubts": ["In r²SCAN, PBEsol and RPBE, on the faces, the cell without the guest is magnetic, and the guest can change its moments.", "The clean Ir parts more easily within itself, so this isn't where the joint would break, and its own atoms may also gain by staying on the other face."]}}, "structure": {"about": "The lowest form at the interface, relaxed in r²SCAN, in Å, from the guest outwards. The interface is normal to z.", "cell": [[8.156, 4.709, 0.0], [-8.156, 4.709, 0.0], [0.0, 0.0, 23.485]], "atoms": "Ti 0.00 0.00 0.00; C 0.00 0.00 2.55; Ir -1.33 -2.28 -0.19; Ir -1.31 2.29 -0.19; Ir 2.64 -0.02 -0.19; Ir -2.78 -0.01 -0.19; Ir 1.38 2.42 -0.19; Ir 1.40 -2.40 -0.19; Ir 1.34 0.77 -2.36; Ir -1.34 0.77 -2.36; Ir 0.00 -1.55 -2.36; Si -0.96 1.67 2.11; Si 1.93 0.00 2.11; Si -0.97 -1.67 2.11; Ir -2.71 -1.57 -2.40; Ir 0.00 3.13 -2.40; Ir 2.71 -1.56 -2.40; Si 1.77 3.07 2.10; Si -3.54 0.00 2.10; Si 1.77 -3.07 2.10; C 2.72 1.57 2.82; C -2.72 1.57 2.82; C 0.00 -3.14 2.82; C 0.00 3.14 2.83; C -2.72 -1.57 2.82; C 2.72 -1.57 2.83; Si 0.00 0.00 4.58; Ir 4.11 2.31 -0.17; Ir 4.11 -2.30 -0.17; Ir -1.36 -3.92 -2.38; Ir 4.07 0.78 -2.38; Ir -2.71 3.14 -2.38; Ir -4.09 0.79 -2.39; Ir 0.01 1.57 -4.60; Ir 1.36 -0.79 -4.60; Ir -1.37 -0.78 -4.60; Si 4.49 -1.64 2.11; Si 4.49 1.64 2.11; Ir -5.44 0.00 -0.17; Ir 5.44 0.00 -0.18; C 0.90 1.56 5.26; C -1.80 0.00 5.26; C 0.90 -1.56 5.26; Ir -2.73 1.58 -4.60; Ir 2.73 1.58 -4.60; Ir 0.00 -3.15 -4.60; Si 2.72 1.57 4.67; Si -2.72 1.57 4.67; Si 0.00 -3.14 4.67; Si 0.00 3.14 4.68; Si 2.72 -1.57 4.68; Si -2.72 -1.57 4.68; C -5.44 0.00 2.63; C 5.44 0.00 2.63; Ir -5.43 -1.57 -2.39; Ir 4.07 -0.77 -4.61; Ir -1.37 3.91 -4.61; Ir -2.70 -3.14 -4.61; Ir -4.08 -0.79 -4.62; Ir 1.36 3.92 -4.62; Ir 2.72 -3.14 -4.62; C -1.82 3.14 5.27; C 3.63 0.00 5.27; C -1.82 -3.15 5.27; Ir 0.00 0.00 -6.80; C -4.53 1.56 5.27; C -4.54 -1.56 5.27; Si -5.44 0.00 4.61; Si 5.44 0.00 4.61; Ir -6.80 0.77 -2.39; Ir 1.35 2.35 -6.84; Ir -2.72 0.00 -6.84; Ir 2.72 0.00 -6.84; Ir 1.36 -2.35 -6.84; Ir -1.36 -2.35 -6.84; Ir -1.36 2.36 -6.84; Si 0.90 1.56 7.15; Si -1.80 0.00 7.15; Si 0.90 -1.56 7.15; Si 7.33 0.00 2.11; C -0.90 1.57 7.77; C 1.81 -0.01 7.77; C -0.91 -1.56 7.77; Si 3.63 0.00 7.16; Si -1.82 3.14 7.16; Si -1.82 -3.15 7.16; Ir 8.10 0.00 -0.17; Ir 0.00 4.71 -6.83; Ir -4.08 2.35 -6.83; Ir 4.08 2.36 -6.83; C 1.80 3.14 7.77; C -3.63 -0.01 7.77; C 1.82 -3.14 7.77; Si -4.53 1.56 7.16; Si -4.54 -1.57 7.16; Ir 5.44 0.00 -6.81; Ir -5.44 0.00 -6.81; C -7.24 0.00 5.27; C 4.52 -1.56 7.77; C 4.54 1.57 7.77; Ir -1.35 0.78 -9.03; Ir -0.01 -1.56 -9.03; Ir 1.35 0.77 -9.03; Ir 0.00 3.14 -9.09; Ir 2.72 -1.57 -9.09; Ir -2.72 -1.57 -9.09; Si -0.92 1.57 9.68; Si 1.82 0.01 9.68; Si -0.90 -1.58 9.68; Ir 4.09 0.78 -9.03; Ir -4.09 0.77 -9.03; Si -7.24 0.00 7.16; C 0.00 0.00 10.31; Si 1.82 3.13 9.68; Si 1.80 -3.14 9.68; Si -3.62 0.01 9.68; C 7.25 -0.01 7.77; Ir 5.43 -1.56 -9.03; C 2.72 1.57 10.19; C -2.72 1.57 10.19; Ir -5.44 -1.56 -9.03; C 0.00 -3.14 10.19; C 0.00 3.14 10.28; C 2.72 -1.57 10.28; C -2.72 -1.57 10.28; Si 4.52 1.57 9.68; Si 4.54 -1.58 9.68; Ir -6.79 0.78 -9.03; Ir 6.79 0.77 -9.03; Ir -0.01 1.58 -11.25; Ir 1.38 -0.78 -11.25; Ir -1.37 -0.80 -11.25; Ir 2.72 1.57 -11.21; Ir -2.72 1.57 -11.21; Ir 0.00 -3.14 -11.21; C 5.44 0.00 10.31; C -5.44 0.00 10.31; Ir 1.35 3.90 -11.25; Ir 2.70 -3.13 -11.25; Ir -4.06 -0.78 -11.25; Ir -1.34 3.93 -11.25; Ir 4.07 -0.80 -11.25; Ir -2.73 -3.13 -11.25; Si 7.26 0.01 9.68"}, "run_times": ["relaxations with the learned potential PET-MAD, which propose the guest's sites, 3 runs (108 to 144 atoms): 158 to 218 s each on 16 vCPUs (AMD EPYC, Intel Xeon).", "r²SCAN relaxation, 11 runs (108 to 144 atoms): 135 to 2,137 s each on 8 vCPUs (AMD EPYC, Intel Xeon).", "r²SCAN single point, with a search for lower electronic states, in the DFT code, 5 runs (108 to 144 atoms): 302 to 1,693 s each on 16 vCPUs (AMD EPYC, Intel Xeon).", "r²SCAN single point, with a search for lower electronic states, in the DFT code, 3 runs (108 to 144 atoms): 42 to 105 s each on one H200.", "PBEsol stresses of the perfect crystal, for its lattice, in the DFT code (1 atoms): 5 s on 16 vCPUs (AMD EPYC).", "PBEsol single point, with a search for lower electronic states, in the DFT code (108 atoms): 383 s on 16 vCPUs (Intel Xeon).", "PBEsol single point, with a search for lower electronic states, in the DFT code, 3 runs (108 to 144 atoms): 19 to 70 s each on one H200.", "RPBE stresses of the perfect crystal, for its lattice, in the DFT code (1 atoms): 5 s on 16 vCPUs (AMD EPYC).", "RPBE single point, with a search for lower electronic states, in the DFT code (108 atoms): 176 s on 16 vCPUs (Intel Xeon).", "RPBE single point, with a search for lower electronic states, in the DFT code, 3 runs (108 to 144 atoms): 21 to 59 s each on one H200.", "PBEsol single point, with a search for lower electronic states, in the DFT code, 4 runs (144 to 145 atoms): 22 to 68 s each on one H100.", "RPBE single point, with a search for lower electronic states, in the DFT code, 4 runs (144 to 145 atoms): 22 to 82 s each on one H100.", "r²SCAN relaxation (144 atoms): 884 s on 16 vCPUs (AMD EPYC).", "r²SCAN relaxation, 5 runs (144 to 145 atoms): 26 to 38 s each on one H100.", "r²SCAN single point, with a search for lower electronic states, in the DFT code, 3 runs (144 to 145 atoms): 107 to 130 s each on one H100."]}